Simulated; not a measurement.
{"formula": "FrV2Cl8", "space_group": "C2/m", "property": "plasma frequency and Fermi velocity", "method": {"name": "r²SCAN+U+rVV10 (U = 1 eV on V)", "program": "The DFT code and BoltzTraP2 26.3.1", "known_error": "In our tests on 28 metals, its plasma frequencies missed the measured ones by 13% in the median and were mostly too high, most of all in the magnets Fe and FeSn, at 1.7 and 2.6 times the measured."}, "notes": ["BoltzTraP2 interpolated the bands from 477 irreducible k-points. The sums over the Fermi surface are at 300 K, without spin–orbit coupling. The plasma frequency is Drude's, unscreened. All electrons are taken to have one mean free path λ, which isn't calculated. Correlations that make electrons heavier are left out.", "These figures depend on the U, and this method can leave a real Mott insulator metallic.", "These are the figures of the magnetic order that is given, and can change much with that order.", "The remaining notes are on the crystal's structure and ground state.", "Nearly all the compounds of Fr from which the hull is built are copies of like elements' compounds, so a missing competing phase is likelier than usual.", "r²SCAN+U+rVV10 can choose the wrong magnetic order, or give one to a crystal that really has none."], "caution": "The crystal's structure or ground state is in some doubt; see the notes after the results.", "structure": {"cell": {"a": 12.101, "b": 6.898, "c": 9.295, "beta": 116.06}, "sites": [["Fr", "2a", 0, 0, 0], ["V", "4i", 0.2289, 0, 0.6891], ["Cl", "4i", 0.1511, 0, 0.4278], ["Cl", "4i", 0.4292, 0, 0.7897], ["Cl", "8j", 0.1729, 0.2523, 0.7819]], "relaxed_in": "r²SCAN+U+rVV10 (U = 1 eV on V)", "starting_structure": "a guess, made by putting other elements into another crystal's structure, with its cell estimated from like compounds, by learned potentials and a fit to DFT's volumes"}, "values": {"plasma_frequency_eV": 0.53, "rms_fermi_velocity_1e5_m_per_s": 0.68, "resistivity_times_mean_free_path_1e-16_ohm_m2": 124, "lowest_plasma_frequency_eV": 0.24, "highest_plasma_frequency_eV": 0.71, "resistivity_times_mean_free_path_along_best_axis_1e-16_ohm_m2": 74.0, "resistivity_times_mean_free_path_along_worst_axis_1e-16_ohm_m2": 477, "spin_polarisation_of_current_percent": 100}, "ground_state": {"method": "r²SCAN+U+rVV10", "program": "dft", "energy_above_hull_meV_per_atom": 87, "magnetic_order": "ferromagnetic"}, "notes_on_the_results": {"notes": ["The plasma frequency is 0.71 eV along b, 0.54 at 10° from [101] and 0.24 at 7° from [10−1], with a root mean square of 0.53.", "The resistivity times λ is 74.0 × 10⁻¹⁶ Ω m² along b, 117 at 10° from [101] and 477 at 6° from [10−1], with a harmonic mean of 124.", "The mean plasma frequency is 0.53 eV for the majority spin and 0.00 eV for the minority spin, which add in squares. In these sums the two spins have 0.74 and 0.00 states per eV and atom. With one relaxation time, the current's spin polarisation is 100%, in favour of the majority spin.", "The remaining notes are on the crystal's structure and ground state.", "The crystal's relaxation moved far from the starting structure.", "The ground state's Fermi level lies about 0.1 eV below a gap of about 1.5 eV, with 1 hole between them for every 11 atoms.", "The crystal comes out as a metal with its U, which suits insulators: a U favours moments, and an order of charges or orbitals that would open a gap can be missed."]}, "run_times": {"this_property": ["r²SCAN+U+rVV10 single point with band energies, 5 runs (11 atoms, 384 k-points, spin-polarised): from 67 s (bands at 171 k-points) to 2.8 min (bands at 320 k-points) on 16 vCPUs, summing to 11 min.", "BoltzTraP2, band interpolation and Boltzmann transport, 3 runs (11 atoms, 4 bands): from 3 s (69 irreducible k-points) to 4 s (477 irreducible k-points) on 4 vCPUs (AMD EPYC), summing to 10 s.", "Together these used 3.0 vCPU-hours."]}}